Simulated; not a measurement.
{"formula": "Rb3TlPu2Te6", "space_group": "C2/m", "property": "electric field gradients and quadrupole couplings", "method": {"name": "r²SCAN+rVV10", "program": "dft", "known_error": "In our tests on 74 crystals, none a known magnet or with a U, 83 quadrupole couplings lay typically 10% from the measured ones, but small ones can be far off, and in four salts with nearly degenerate d orbitals Fe's Mössbauer splittings were mostly 1.6 to 3 times too large."}, "notes": ["The gradients are for atoms at rest. Vzz is the tensor's principal value of largest size. A coupling is the size of eQVzz/h, for the isotope's tabulated quadrupole moment Q (Stone, IAEA, INDC(NDS)-0833, 2021). A site's number counts its element's sites in the structure's order.", "Spin–orbit coupling is left out, which can move the gradients at and beside Tl, Pu and Te. In our tests it moved some heavy elements' by next to nothing, and Bi's in Bi₂Se₃ by over half.", "We haven't compared a gradient at Tl with measurement, so the known error doesn't cover it.", "The remaining notes are on the crystal's structure and ground state.", "A partly filled 5f shell has several states in r²SCAN, and a calculation can end in one that is up to 0.1 eV per atom above the lowest, with another gap and another ranking of the magnetic orders. In our tests, r²SCAN's volumes for metals with moments on plutonium ran from 6% too small to 10% too large.", "The ground state's moments on plutonium are the spins alone, without the orbital moments that spin–orbit coupling brings. The real moments on plutonium, and their order, may be quite different, and in many such metals they vanish.", "r²SCAN+rVV10 can choose the wrong magnetic order, or give one to a crystal that really has none."], "caution": "Some of these results are doubtful; see the notes after them.", "values": {"sites": {"Rb1": {"Vzz_1e21_V_per_m2": -4.11, "asymmetry": 0.24, "Vzz_axis": "at 22° to its shortest bond (to Te)", "isotope": "87Rb", "quadrupole_coupling_size_MHz": 13.3, "highest_NQR_line_MHz": 6.7}, "Rb2": {"Vzz_1e21_V_per_m2": -3.24, "asymmetry": 0.17, "Vzz_axis": "at 41° to its shortest bond (to Te)", "isotope": "87Rb", "quadrupole_coupling_size_MHz": 10.5, "highest_NQR_line_MHz": 5.26}, "Tl": {"Vzz_1e21_V_per_m2": -2.6, "asymmetry": 0.86}, "Pu": {"Vzz_1e21_V_per_m2": null}, "Te1": {"Vzz_1e21_V_per_m2": 5.1, "asymmetry": 0.6}, "Te2": {"Vzz_1e21_V_per_m2": -7.38, "asymmetry": 0.25}}}, "structure": {"cell": {"a": 8.031, "b": 13.99, "c": 8.722, "beta": 108.03}, "sites": [["Rb", "2a", 0, 0, 0], ["Rb", "4g", 0, 0.3453, 0], ["Tl", "2d", 0, 0.5, 0.5], ["Pu", "4h", 0, 0.1687, 0.5], ["Te", "4i", 0.2069, 0, 0.6974], ["Te", "8j", 0.2487, 0.3207, 0.7054]], "relaxed_in": "r²SCAN+rVV10", "starting_structure": "a calculated one from the Alexandria database"}, "ground_state": {"method": "r²SCAN+rVV10", "program": "dft", "energy_above_hull_meV_per_atom": 58, "magnetic_order": "antiferromagnetic"}, "notes_on_the_results": {"notes": ["In 10²¹ V/m², Vzz comes out as −11.9 (asymmetry 0.49) at Pu. That isn't given as a value, since the f shell may be partly filled, and this calculation can't be relied on for which of its orbitals are filled.", "The gradients are those of the magnetic state, whose order, uneven filling of the orbitals or slight distortion can give a site a gradient or an asymmetry that the structure's symmetry forbids. Where it makes a site's atoms differ, the largest is given. Vzz runs from −7.38 to +5.66 at Te2. An NQR line leaves out the hyperfine field of that order, which would split it.", "Where the asymmetry is near 1, Vzz's sign and axis say little.", "The remaining notes are on the crystal's structure and ground state.", "In its magnetic order, a distortion strains the crystal by up to 0.9% and shifts atoms by up to 0.01 Å, which is averaged out in the structure that is given.", "The ground state's band edges weren't searched for again with spin–orbit coupling, so its gap with that may be too wide.", "In r²SCAN+rVV10, a gap as narrow as this crystal's is often half the real one, or less."]}, "run_times": {"this_property": ["r²SCAN+rVV10 single point with electric field gradients (24 atoms, 224 k-points, spin-polarised): 19 min on 32 vCPUs (Intel Xeon).", "r²SCAN+rVV10 single point with electric field gradients (24 atoms, 100 k-points, spin-polarised): 16 min on 16 vCPUs (Intel Xeon).", "Together these used 14 vCPU-hours."]}}